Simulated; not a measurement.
{"formula": "RbKAg2Po2", "space_group": "P-3m1", "property": "refractive index and optical absorption", "method": {"name": "r²SCAN+rVV10 by independent particles, moved to HSE06's gap, without excitons, local fields, phonons or spin–orbit coupling", "program": "dft"}, "notes": ["The remaining notes are on the crystal's structure and ground state.", "Nearly all the compounds of Po from which the hull is built are copies of like elements' compounds, so a missing competing phase is likelier than usual.", "Without spin–orbit coupling, the gap in r²SCAN+rVV10 of a compound of Pb, Bi or Po can be far wider than the real one, as it is in PbTe and Bi₂Te₃."], "caution": "Some of these results are doubtful; see the notes after them.", "structure": {"cell": {"a": 4.926, "c": 9.748}, "sites": [["Rb", "1a", 0, 0, 0], ["K", "1b", 0, 0, 0.5], ["Ag", "2d", "1/3", "2/3", 0.2647], ["Po", "2d", "1/3", "2/3", 0.7402]], "relaxed_in": "r²SCAN+rVV10", "starting_structure": "a guess, made by putting other elements into another crystal's structure, with its cell estimated from like compounds, by learned potentials and a fit to DFT's volumes"}, "values": {"refractive_index_at_589_nm": null, "onset_of_direct_absorption_at_1_per_μm_eV": null}, "ground_state": {"method": "r²SCAN+rVV10", "program": "dft", "energy_above_hull_meV_per_atom": 2, "magnetic_order": "none"}, "notes_on_the_results": {"notes": ["The unshifted direct gap is under 0.15 eV. The dipoles grow as one over that gap, and a shift doesn't shrink them, so the absorption near the edge can be far too high. So none of the figures in these notes is given as a value.", "Optical spectrum by independent particles, in the DFT code with r²SCAN+rVV10, without excitons, local fields, phonons or spin–orbit coupling. Every transition is moved up by 0.35 eV, which makes the least direct gap 0.45 eV, as in HSE06. That is also its band gap.", "The transition across r²SCAN+rVV10's least direct gap, at Γ, is allowed: its Kane energy 2|p|²/m is 7.50 eV, as a mean over polarisations (11 across c and 0.00 along c). That is summed over the 2 transitions within about 0.03 eV of the lowest.", "Averaged over polarisations, absorption reaches 1 per μm (10⁴ cm⁻¹) at 0.45 eV, which is at the band gap of 0.45 eV, and 10 per μm at 1.35 eV. At 589 nm (2.10 eV) it is 14 per μm.", "Some polarisation reaches 1 per μm at 0.45 eV, and at 2.00 eV all of them do, a spread of 1.55 eV. By axis, it is first reached at 0.45 eV across c and 2.00 eV along c.", "Up to 7 eV, the mean ε₂, smoothed by 0.1 eV, has peaks of 5.2 at 1.5 eV, 13 at 4.0 eV and 5.1 at 6.0 eV.", "With the ions held, the mean permittivity is 10.34 in the static limit, for a long-wave index of 3.22 and a birefringence of 1.366. At 589 nm the mean refractive index is 2.54 (2.64 across c and 2.41 along c), with a birefringence of 0.229. That photon's energy lies above the direct gap, so the index there is the real part of a complex one, and can change fast with the wavelength. The mean index rises by 0.0610 from 656 to 486 nm, for an Abbe number of 25.3, which doesn't count, since the crystal absorbs at or near those wavelengths.", "Sunlight (AM1.5G) offers 66.8 mA/cm² above the band gap of 0.45 eV, of which a film 500 nm thick on a mirror, with no reflection at its front, absorbs 66.5. With only the radiative loss of a perfect absorber with that gap, the film's efficiency would be 12.0%.", "The shift exceeds the gap that it corrects, so the strength of the absorption near the edge is uncertain. With Po, spin–orbit coupling could lower the edge by anything from almost nothing to about 1.2 eV, and no value from this spectrum is corrected for that. If p, d or f levels of Po form a band edge, spin–orbit coupling mixes them, which can shrink the spread between polarisations."], "on_the_method": {"known_error": "Our tests don't cover a spectrum that fails its checks."}}, "run_times": {"this_property": ["HSE06 single point with band energies, 2 runs (6 atoms, 108 k-points): 33 s (bands at 1 k-point) and 41 s (bands at 4 k-points) on 16 vCPUs (Intel Xeon).", "r²SCAN+rVV10 single point with independent-particle optics, 2 runs (6 atoms, 375 k-points): 34 s (1 k-point for the optics, 9 empty bands) and 12 min (36 empty bands, k·p interpolation between the k-points) on 4 vCPUs (Intel Xeon).", "Together these used 69 vCPU-minutes."]}}